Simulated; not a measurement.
{"formula": "MnTaWO6", "space_group": "P4_2nm", "property": "refractive index and optical absorption", "method": {"name": "r²SCAN+U by independent particles, moved to HSE06's gap, without excitons, local fields, phonons or spin–orbit coupling", "program": "dft", "known_error": "We have no test on magnets, and in our tests on 54 other crystals with direct gaps over 1.2 eV, it missed the refractive index measured below the gap by 3% on average."}, "notes": ["Those differ slightly, which adds to the error of any difference between the runs, and can by itself fail a check.", "In a magnet one shift for all transitions is crude, and those within an ion's own shell, which colour many such crystals, are missing. If p, d or f levels of W form a band edge, spin–orbit coupling mixes them, which can brighten a weak or forbidden transition, though not one that parity forbids.", "Spin–orbit coupling, which is left out, may change the gap and this spectrum.", "The onsets share the error of HSE06's gap. In our tests on 44 magnetic insulators of 3d metals, HSE06 missed the measured gap, mostly an edge of absorption, by 0.7 eV on average, and was usually too wide.", "The remaining notes are on the crystal's structure and ground state.", "The gap in r²SCAN+U may be too narrow, but a U on Mo or W can also open a gap in a crystal that is really a metal.", "The magnetic orders were compared without spin–orbit coupling, which is strong on W, and can change which is lowest.", "r²SCAN+U can choose the wrong magnetic order, or give one to a crystal that really has none."], "caution": "Some of these results are doubtful; see the notes after them.", "structure": {"cell": {"a": 4.717, "c": 9.438}, "sites": [["Mn", "2a", 0, 0, 0], ["Ta", "2a", 0, 0, 0.3395], ["W", "2a", 0, 0, 0.6681], ["O", "4c", 0.1873, 0.1873, 0.5009], ["O", "4c", 0.2081, 0.2081, 0.8233], ["O", "4c", 0.2141, 0.2141, 0.1831]], "relaxed_in": "r²SCAN+U (U = 1.7 eV on Mn and 3 eV on W)", "starting_structure": "a calculated one from the Alexandria database"}, "values": {"refractive_index_at_long_wavelengths": 2.46, "electronic_permittivity": 6.03, "refractive_index_at_589_nm": 2.9, "refractive_index_at_589_nm_by_polarisation": {"across c": 3.06, "along c": 2.55}, "birefringence_at_long_wavelengths": 0.101, "birefringence_at_589_nm": 0.507, "abbe_number": null, "onset_of_direct_absorption_at_1_per_μm_eV": 1.78, "onset_above_band_gap_eV": 0.06, "onset_of_direct_absorption_at_10_per_μm_eV": 2.23, "direct_absorption_at_589_nm_per_μm": 4.2, "efficiency_of_an_ideal_solar_cell_0.5_μm_thick_by_direct_absorption_percent": 25.7}, "ground_state": {"method": "r²SCAN+U", "program": "dft", "energy_above_hull_meV_per_atom": 28, "magnetic_order": "antiferromagnetic"}, "notes_on_the_results": {"notes": ["Every transition is moved down by 0.09 eV, which makes the least direct gap 1.74 eV, as in HSE06. That is also its band gap, to within 0.02 eV.", "The transition across r²SCAN+U's least direct gap is weak: its Kane energy 2|p|²/m is 0.03 eV, as a mean over polarisations. The first transition at that point whose mean Kane energy is 1 eV or more lies 2.52 eV higher.", "The polarisations' onsets lie close together: their spread, from where one reaches 1 per μm to where all do, is 0.03 eV.", "Up to 9 eV, the mean ε₂, smoothed, has peaks of 3.6 at 2.4 eV, 4.4 at 3.8 eV, 5.2 at 4.9 eV and 5.3 at 6.2 eV.", "Light of 589 nm lies above the direct gap, so the index there is the real part of a complex one, which we haven't tested and which can change fast with the wavelength. The mean index doesn't rise from 656 nm to 486, where it is 2.78 and 2.44, so it has no Abbe number.", "Sunlight (AM1.5G) offers 21.8 mA/cm² above the band gap of 1.72 eV, of which a film 500 nm thick on a mirror, with no reflection at its front, absorbs 19.6. With only the radiative loss of a perfect absorber with that gap, a film's efficiency would be 25.7%.", "HSE06 can hold up moments and open a false gap in a compound of a 4d or 5d metal that is really a metal, as many ruthenates and molybdates are.", "The remaining notes are on the crystal's structure and ground state.", "The ground state's band edges weren't searched for again with spin–orbit coupling, so its gap with that may be too wide."]}, "run_times": {"this_property": ["HSE06 single point with band energies (36 atoms, 3×3×3 k-mesh, bands at 6 k-points, spin-polarised): 2.2 min on 32 vCPUs (AMD EPYC).", "PBEsol+U single point, 2 runs (36 atoms, 9 k-points, spin-polarised): 13 to 17 s each on 4 vCPUs (AMD EPYC).", "PBEsol+U search for the lowest filling of the orbitals (36 atoms, 9 k-points, spin-polarised, light settings): 81 s on 4 vCPUs (AMD EPYC).", "HSE06 single point with band energies (36 atoms, 3×3×3 k-mesh, bands at 6 k-points, spin-polarised): 5.3 min on 32 vCPUs (AMD EPYC).", "r²SCAN+U single point with independent-particle optics, 2 runs (36 atoms, 100 k-points, spin-polarised): 67 s (1 k-point for the optics, 109 empty bands) and 22 min (156 empty bands) on 16 vCPUs (AMD EPYC).", "Together these used 10 vCPU-hours."]}}